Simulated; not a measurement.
{"formula": "Na2PtCl2F4", "space_group": "C2/m", "property": "refractive index and optical absorption", "method": {"name": "r²SCAN by independent particles, moved to HSE06's gap, without excitons, local fields, phonons or spin–orbit coupling", "program": "dft", "known_error": "In our tests on 54 crystals with direct gaps over 1.2 eV, it missed the refractive index measured below the gap by 3% on average, while Abbe numbers were about a quarter too high, and absorption near the edge was often only half the measured."}, "notes": ["If p, d or f levels of Pt form a band edge, spin–orbit coupling mixes them, which can brighten a weak or forbidden transition, though not one that parity forbids, and can shrink the spread between polarisations.", "If this gap lies between the filled and the empty d levels of Pt, excitations within that shell can absorb light far below it.", "The onsets share the error of HSE06's gap. We have no test on such crystals, and in our tests on nine compounds of Pd, Pt or Ir without moments, none an oxide, fluoride or chloride, HSE06 missed the measured gap by 0.3 eV on average, either way.", "Coordinates of k are in the reciprocal axes of the conventional cell.", "The remaining notes are on the crystal's structure and ground state.", "In our tests on compounds of Rh, Ir, Pd, Pt or Au with oxygen or a halogen, the gap in r²SCAN was typically 30 to 50% narrower than HSE06's, which may itself be too wide."], "values": {"refractive_index_at_long_wavelengths": 1.65, "electronic_permittivity": 2.72, "refractive_index_at_589_nm": 1.69, "refractive_index_at_589_nm_by_polarisation": {"along b": 1.58, "at 29° from a": 1.59, "at 50° from c": 1.89}, "birefringence_at_long_wavelengths": 0.261, "birefringence_at_589_nm": 0.307, "abbe_number": 21, "onset_of_direct_absorption_at_1_per_μm_eV": 3.79, "onset_above_band_gap_eV": 0.1, "onset_of_direct_absorption_at_10_per_μm_eV": 4.11, "direct_absorption_at_589_nm_per_μm": 0, "efficiency_of_an_ideal_solar_cell_0.5_μm_thick_by_direct_absorption_percent": 0.3}, "structure": {"cell": {"a": 10.523, "b": 5.574, "c": 6.57, "beta": 111.15}, "sites": [["Na", "4i", 0.2628, 0, 0.8305], ["Pt", "2a", 0, 0, 0], ["Cl", "4i", 0.1775, 0, 0.3328], ["F", "8j", 0.1015, 0.2395, 0.9034]], "relaxed_in": "r²SCAN", "starting_structure": "a calculated one from the Alexandria database"}, "ground_state": {"method": "r²SCAN", "program": "dft", "energy_above_hull_meV_per_atom": 46, "magnetic_order": "none"}, "notes_on_the_results": {"notes": ["Every transition is moved up by 1.16 eV, which makes the least direct gap 3.70 eV, as in HSE06. That is also its band gap, to within 0.02 eV.", "The transition across r²SCAN's least direct gap, at the zone-boundary point k = (0, 0, 0.5), is forbidden or nearly so: its Kane energy 2|p|²/m is under 0.01 eV. The first transition at that point whose mean Kane energy is 1 eV or more lies 2.15 eV higher.", "Some polarisation reaches 1 per μm at 3.76 eV, and at 3.90 eV all of them do, a spread of 0.15 eV. The first polarisation lies at 53° from c and the last at 28° from a, 87° apart.", "Up to 11 eV, the mean ε₂, smoothed by 0.1 eV, has 5 peaks, of which the lowest in energy and the most prominent are 0.93 at 4.2 eV, 4.3 at 5.9 eV, 3.4 at 7.5 eV and 4.6 at 8.3 eV."]}, "run_times": {"this_property": ["HSE06 single point with band energies (9 atoms, 48 k-points, bands at 6 k-points): 17 s on 16 vCPUs (Intel Xeon).", "r²SCAN single point with independent-particle optics (9 atoms, 100 k-points, 80 bands, k·p interpolation between the k-points): 45 s on 4 vCPUs (Intel Xeon).", "r²SCAN single point with independent-particle optics (9 atoms, 100 k-points, 1 k-point for the optics, 22 empty bands): 16 s on 4 vCPUs (Intel Xeon).", "Together these used 8.6 vCPU-minutes."]}}